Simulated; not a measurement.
{"formula": "YCu2As2O4Se2", "space_group": "C2/m", "property": "Bader charges", "method": {"name": "r²SCAN, with Bader's analysis of the density", "program": "our DFT code", "known_error": "In our tests on over 100 crystals, our DFT code's and VASP's mean charges of an element differed by 0.01 e in the median, and by about 0.3 e at most, in perchlorates, where our DFT code's match a calculation with all the electrons."}, "notes": ["A Bader charge is not an oxidation state: in a salt it's usually smaller, and in an alloy it also counts how the atoms share the space.", "Our own script averages the atoms' charges, and gives any maximum of the density on a bond between two like atoms of a non-metal or metalloid to those atoms.", "Electrons between the atoms, as in an electride, count as an atom's unless the density has a maximum there."], "structure": {"cell": {"a": 5.613, "b": 5.532, "c": 11.828, "beta": 98.27}, "sites": [["Y", "2a", 0, 0, 0], ["Cu", "4h", 0, 0.2633, 0.5], ["As", "4i", 0.4742, 0, 0.1962], ["O", "8j", 0.1752, 0.2725, 0.8873], ["Se", "4i", 0.2046, 0, 0.3773]], "relaxed_in": "r²SCAN", "starting_structure": "a calculated one from the Alexandria database"}, "values": {"mean_charges_e": {"Y": 2.33, "Cu": 0.45, "As": 1.6, "O": -1.3, "Se": -0.62}, "mean_basin_volumes_Å3": {"Y": 12.2, "Cu": 13.2, "As": 16.8, "O": 14.0, "Se": 26.6}}, "ground_state": {"method": "r²SCAN", "program": "our DFT code", "energy_above_hull_meV_per_atom": 82, "magnetic_order": "none"}, "notes_on_the_results": {"notes": ["The remaining notes are on the crystal's structure and ground state.", "The ground state's Fermi level lies about 0.5 eV below a gap of about 0.7 eV, with 1 hole between them for every 11 atoms."]}, "run_times": {"this_property": ["Our DFT code, r²SCAN single point with Bader charges (11 atoms, 540 k-points): 20 s on 16 vCPUs (Intel Xeon)."]}}